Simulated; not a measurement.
{"formula": "CuCo2Cl6", "space_group": "C2/c", "property": "relaxed structure and formation energy", "method": {"name": "r²SCAN+U+rVV10 (U = 2.3 eV on Co)", "program": "dft", "known_error": "On oxides and halides with a U in our tests, it missed measured formation enthalpies by 0.03 eV per atom and volumes by 2% on average. Its competing phases and elements may have used any of our builds. Put on one zero, their energies agreed within 0.13 meV per atom in nine of ten, but about one magnetic run in fifty ended in another state."}, "notes": ["A learned potential took the relaxation's first steps, and DFT finished it. No distortion of lower symmetry was looked for, except any that an order of spins or orbitals brings, so the crystal may be unstable against one.", "The hull is built from a list of measured and predicted phases of these elements, in the same method. Most of those were relaxed by a learned potential and then loosely by DFT, which in a few left the potential's cell as it was.", "The energies of the metals with a U, and of O₂, F₂ and Cl₂, each have a shift that is fitted to measured formation enthalpies.", "A label such as Cl1 counts that element's sites, in the structure's order.", "The formation energy is relative to fcc Cu, Co's fitted energy and Cl₂'s fitted energy.", "r²SCAN binds monovalent Cu in halides too weakly against divalent Cu and the metal, by 0.3 to 0.5 eV for each Cu atom in our tests against measurement. So it makes the real CuCl, CuBr and CuI unstable, and halides with less Cu too stable.", "r²SCAN+U+rVV10 can choose the wrong magnetic order, or give one to a crystal that really has none."], "caution": "Some of these results are doubtful; see the notes after them.", "values": {"formation_energy_eV_per_atom": -0.859, "energy_above_hull_meV_per_atom": 91, "band_gap_eV": 1.0, "gap_is_direct": false, "least_direct_gap_eV": 1.02, "density_g_per_cm3": 3.09, "volume_Å3_per_atom": 23.55, "magnetic_order": "antiferromagnetic", "kind_of_order_is_decided_in_this_method": true, "net_moment_μB_per_formula_unit": 0.0, "dimensions_of_bonding": 3, "is_polar": false, "nearest_neighbours_Å": {"Cu–Cl": 2.25, "Co–Cl": 2.27}, "neighbours": {"Cu": "4 Cl at 2.25 Å [CuCl₄, with angles of 95, 100, 134 and 142°]", "Co": "4 Cl (2 at 2.27, 1 at 2.28 and 1 at 2.29 Å) [CoCl₄ tetrahedron, angles 102 to 122°]", "Cl1": "1 Cu at 2.25 Å and 1 Co at 2.27 Å (Cu–Cl–Co 120°)", "Cl2": "1 Cu at 2.25 Å and 1 Co at 2.27 Å (Cu–Cl–Co 107°)", "Cl3": "2 Co at 2.28 and 2.29 Å (111° apart)"}, "shortest_distances_of_other_pairs_Å": {"Cu–Co": 3.62, "Co–Co": 3.76}, "lowest_mixture_of_other_formulas": [{"formula": "CoCl2", "space_group": "R-3m", "share_of_atoms": 0.667, "formation_energy_eV_per_atom": -1.06, "structure_is_from": "the Materials Project"}, {"formula": "CuCl2", "space_group": "C2/m", "share_of_atoms": 0.333, "formation_energy_eV_per_atom": -0.73, "structure_is_from": "the Materials Project"}], "energy_above_that_mixture_meV_per_atom": 91}, "structure": {"cell": {"a": 13.361, "b": 11.38, "c": 6.202, "beta": 115.97}, "sites": [["Cu", "4e", 0, 0.1719, 0.25], ["Co", "8f", 0.1931, 0.4067, 0.3071], ["Cl", "8f", 0.1226, 0.0937, 0.6005], ["Cl", "8f", 0.1189, 0.237, 0.1088], ["Cl", "8f", 0.1299, 0.4234, 0.5925]], "relaxed_in": "r²SCAN+U+rVV10 (U = 2.3 eV on Co)", "before_relaxation": {"source": "a calculated one from the Alexandria database", "space_group": "C2/c", "cell": {"a": 13.411, "b": 13.471, "c": 6.185, "beta": 114.33}, "sites": [["Cu", "4e", 0, 0.2238, 0.25], ["Co", "8f", 0.2312, 0.4163, 0.3513], ["Cl", "8f", 0.0989, 0.1246, 0.5692], ["Cl", "8f", 0.1084, 0.3118, 0.1148], ["Cl", "8f", 0.202, 0.4314, 0.6851]]}}, "notes_on_the_results": {"notes": ["The crystal's relaxation moved far from the starting structure.", "Through its 4 Cl, Cu shares corners with 4 Co. Through its 4 Cl, Co shares corners with 2 Cu and 2 Co (Co–Cl–Co 111°).", "Occupations of the d shells' natural orbitals, out of 1 for each spin, with U = 2.3 eV on Co: Co, majority 1.00 × 3, 0.99 × 2 and minority 0.99, 0.98, 0.13, 0.11, 0.10.", "The electrons with a U may settle in several states, and this is the lowest that a search found in this cell.", "The band gap is indirect, from the zone-boundary point k = (0.5, 0.5, 0) to Γ. The least direct gap lies at the zone-boundary point k = (0.5, 0.5, 0). Here k is in the reciprocal axes of the conventional cell.", "The crystal has moments on Cu, which has no U, and in our tests on such compounds the gap in r²SCAN+U+rVV10 was typically a third of HSE06's."]}, "run_times": {"relaxation_and_ground_state": ["The learned potential PET-OMat, first guess at the structure, which DFT may not use (18 atoms): 13 s on 4 vCPUs (AMD EPYC).", "r²SCAN+U+rVV10 single point, 31 runs (spin-polarised): from 13 s (18 atoms, 45 k-points, light settings) to 76 s (18 atoms, 96 k-points) on 16 vCPUs, summing to 19 min.", "r²SCAN+U+rVV10 single point, 3 runs (18 atoms, light settings): from 30 s (45 k-points) to 36 s (18 k-points, spin-polarised) on 4 vCPUs (Intel Xeon), summing to 96 s.", "r²SCAN+U+rVV10 search for the lowest filling of the orbitals, 2 runs (18 atoms, 12 k-points, spin-polarised, light settings): 2.2 to 17 min each on 4 vCPUs (Intel Xeon).", "r²SCAN+U+rVV10 single point (18 atoms, 24 k-points, spin-polarised): 5.8 min on 16 vCPUs (Intel Xeon).", "r²SCAN+U+rVV10 relaxation, 4 runs (spin-polarised): from 19 s (18 atoms, 45 k-points, 2 steps) to 2.4 min (18 atoms, 80 k-points, 11 steps) on 16 vCPUs (Intel Xeon), summing to 4.3 min.", "r²SCAN+U+rVV10 single point with band energies, 3 runs (18 atoms, 96 k-points, spin-polarised): from 47 s (bands at 15 k-points) to 72 s (bands at 55 k-points) on 16 vCPUs (Intel Xeon), summing to 3.0 min.", "Together these used 10 vCPU-hours."]}}